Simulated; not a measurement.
{"formula": "TlZrPS5", "space_group": "P-1", "property": "refractive index and optical absorption", "method": {"name": "r²SCAN+rVV10 by independent particles, moved to HSE06's gap, without excitons, local fields, phonons or spin–orbit coupling", "program": "dft", "known_error": "In our tests on 54 crystals with direct gaps over 1.2 eV, it missed the refractive index measured below the gap by 3% on average, while Abbe numbers were about a quarter too high, and absorption near the edge was often only half the measured."}, "notes": ["If p, d or f levels of Tl form a band edge, spin–orbit coupling mixes them, which can brighten a weak or forbidden transition, though not one that parity forbids, and can shrink the spread between polarisations.", "The onsets share the error of HSE06's gap. In our tests on 150 semiconductors to which it gave 1 to 4 eV, HSE06 missed the measured gap by 0.3 eV on average, and was up to about 1 eV too narrow in ionic ones.", "Coordinates of k are in the reciprocal axes of the conventional cell.", "The remaining notes are on the crystal's structure and ground state.", "The gap in r²SCAN+rVV10 is typically 20 to 30% too narrow, by our tests."], "structure": {"cell": {"a": 6.229, "b": 7.42, "c": 9.224, "alpha": 106.86, "beta": 97.42, "gamma": 91.41}, "sites": [["Tl", "2i", 0.2284, 0.1944, 0.4494], ["Zr", "2i", 0.0065, 0.7725, 0.0034], ["P", "2i", 0.2259, 0.6004, 0.2778], ["S", "2i", 0.1032, 0.4371, 0.8159], ["S", "2i", 0.1816, 0.9564, 0.8665], ["S", "2i", 0.2667, 0.6722, 0.504], ["S", "2i", 0.3575, 0.799, 0.1928], ["S", "2i", 0.3515, 0.3474, 0.1775]], "relaxed_in": "r²SCAN+rVV10", "starting_structure": "a guess, made by putting other elements into another crystal's structure, and relaxing or resizing it with learned potentials"}, "values": {"refractive_index_at_long_wavelengths": 2.45, "electronic_permittivity": 6.0, "refractive_index_at_589_nm": 2.63, "refractive_index_at_589_nm_by_polarisation": {"at 12° from a": 2.52, "at 22° from c": 2.64, "nearly perpendicular to the ac plane": 2.73}, "birefringence_at_long_wavelengths": 0.14, "birefringence_at_589_nm": 0.206, "abbe_number": null, "onset_of_direct_absorption_at_1_per_μm_eV": 2.79, "onset_above_band_gap_eV": 0.37, "onset_of_direct_absorption_at_10_per_μm_eV": 3.06, "direct_absorption_at_589_nm_per_μm": 0, "efficiency_of_an_ideal_solar_cell_0.5_μm_thick_by_direct_absorption_percent": 6.8}, "ground_state": {"method": "r²SCAN+rVV10", "program": "dft", "energy_above_hull_meV_per_atom": 0, "magnetic_order": "none"}, "notes_on_the_results": {"notes": ["Every transition is moved up by 0.62 eV, which makes the least direct gap 2.62 eV, as in HSE06. The band gap in HSE06 is 2.42 eV, and without phonons nothing is absorbed between the two.", "The transition across r²SCAN+rVV10's least direct gap, at the zone-boundary point k = (0, 0, 0.5), is forbidden or nearly so: its Kane energy 2|p|²/m is under 0.01 eV. The first transition at that point whose mean Kane energy is 1 eV or more lies 2.64 eV higher.", "Some polarisation reaches 1 per μm at 2.72 eV, and at 2.84 eV all of them do, a spread of 0.12 eV. The first polarisation lies at 34° from c and the last at 40° from a, 75° apart.", "Up to 10 eV, the mean ε₂, smoothed by 0.1 eV, has peaks of 4.0 at 3.5 eV and 8.6 at 6.2 eV.", "The mean index rises by 0.1907 from 656 to 486 nm, for an Abbe number of 8.6, which doesn't count, since the crystal absorbs at or near those wavelengths.", "Sunlight (AM1.5G) offers 7.3 mA/cm² above the band gap of 2.42 eV, of which a film 500 nm thick on a mirror, with no reflection at its front, absorbs 3.5 by direct transitions. With only the radiative loss of a perfect absorber with that gap, a film's efficiency would be 6.8%."]}, "run_times": {"this_property": ["HSE06 single point with band energies (16 atoms, 24 k-points, bands at 6 k-points): 14 s on 16 vCPUs (AMD EPYC).", "r²SCAN+rVV10 single point with independent-particle optics (16 atoms, 48 k-points, 144 bands, k·p interpolation between the k-points): 17 s on 16 vCPUs (AMD EPYC).", "r²SCAN+rVV10 single point with independent-particle optics (16 atoms, 48 k-points, 1 k-point for the optics, 39 empty bands): 14 s on 16 vCPUs (AMD EPYC).", "Together these used 12 vCPU-minutes."]}}